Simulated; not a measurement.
{"formula": "ZrNI", "space_group": "R-3m", "property": "infrared spectrum", "method": {"name": "r²SCAN+rVV10, from the harmonic vibrations at Γ and the Born charges, with the response to a field in r²SCAN", "program": "dft", "known_error": "In our tests of r²SCAN on 200 measured infrared and Raman lines of 41 crystals, half of the frequencies were within 1.6% and nine in ten within 7%, soft ones worst, but no intensity was compared with a measurement."}, "notes": ["By symmetry, the optical modes are 3A1g + 3Eg, seen in Raman spectra alone; and 2A2u + 2Eu, seen in infrared spectra alone.", "Only a few kinds of bond are examined in naming a mode's motion, so it may also stretch others.", "The lines are at their harmonic, transverse frequencies. Stability away from Γ wasn't calculated. Intensities are areas, averaged over directions and for a mole of the formula as it's written. A relative one has the largest as 100, and is null where symmetry forbids the line. Brackets give the direction of the field that is absorbed. Only the main shares of the kinetic energy are given.", "The values leave out spin–orbit coupling.", "The remaining notes are on the crystal's structure and ground state.", "A real form can lie above another if it is made at high pressure or temperature. DFT can also misrank two forms, as r²SCAN puts rutile above anatase, and hcp Co above bcc.", "With spin–orbit coupling a gap in r²SCAN+rVV10 is usually too narrow, so it needn't be nearer the real one than the gap without."], "caution": "The crystal's structure or ground state is in some doubt; see the notes after the results.", "values": {"infrared_active_lines": 4, "strongest_line_cm-1": 438, "its_intensity_km_per_mol": 2561, "total_intensity_km_per_mol": 3050, "highest_polar_longitudinal_frequency_cm-1": 666, "lines": [{"frequency_cm-1": 65, "symmetry": "Eg", "relative_intensity": null, "raman_active": true, "kinetic_energy": "I 97%"}, {"frequency_cm-1": 103, "symmetry": "Eu (⊥ c)", "relative_intensity": 2, "raman_active": false, "kinetic_energy": "Zr 49%, I 45%"}, {"frequency_cm-1": 113, "symmetry": "A1g", "relative_intensity": null, "raman_active": true, "kinetic_energy": "I 95%"}, {"frequency_cm-1": 166, "symmetry": "Eg", "relative_intensity": null, "raman_active": true, "kinetic_energy": "Zr 95%"}, {"frequency_cm-1": 170, "symmetry": "A2u (∥ c)", "relative_intensity": 0, "raman_active": false, "kinetic_energy": "Zr 49%, I 45%"}, {"frequency_cm-1": 285, "symmetry": "A1g", "relative_intensity": null, "raman_active": true, "kinetic_energy": "Zr 95%"}, {"frequency_cm-1": 438, "symmetry": "Eu (⊥ c)", "relative_intensity": 100, "raman_active": false, "kinetic_energy": "N 88%", "motion": "stretches Zr–N"}, {"frequency_cm-1": 528, "symmetry": "Eg", "relative_intensity": null, "raman_active": true, "kinetic_energy": "N 98%", "motion": "stretches Zr–N"}, {"frequency_cm-1": 576, "symmetry": "A1g", "relative_intensity": null, "raman_active": true, "kinetic_energy": "N 100%", "motion": "stretches Zr–N"}, {"frequency_cm-1": 621, "symmetry": "A2u (∥ c)", "relative_intensity": 16, "raman_active": false, "kinetic_energy": "N 89%", "motion": "stretches Zr–N"}]}, "structure": {"cell": {"a": 3.724, "c": 31.555}, "sites": [["Zr", "6c", 0, 0, 0.207], ["N", "6c", 0, 0, 0.1392], ["I", "6c", 0, 0, 0.3899]], "relaxed_in": "r²SCAN+rVV10", "starting_structure": "a calculated one from the Materials Project"}, "ground_state": {"method": "r²SCAN+rVV10", "program": "dft", "energy_above_hull_meV_per_atom": 13, "magnetic_order": "none"}, "notes_on_the_results": {"notes": ["The Born charges, as means over directions and each element's atoms, are 4.29 for Zr, −3.30 for N and −0.98 for I. A line's dipole needn't follow from the mean Born charges, since their principal values run from 3.12 to 4.87 for Zr and from −3.88 to −2.16 for N.", "The remaining notes are on the crystal's structure and ground state.", "The crystal lies 13 meV per atom above another structure of this formula, one from the Materials Project in space group Pmmn.", "At its size, the gap in r²SCAN+rVV10 is typically 20 to 40% too narrow, by our tests, and can be under half the real one."]}, "run_times": {"this_property": ["r²SCAN+rVV10 finite-difference Γ-point phonons with their ground state (6 atoms, 128 k-points): 15 s on 16 vCPUs (Intel Xeon).", "r²SCAN DFPT permittivity and Born charges with their ground state (6 atoms, 128 k-points, further k-points of its own for the field's response): 45 s on 4 vCPUs (AMD EPYC).", "Together these used 7.0 vCPU-minutes."]}}